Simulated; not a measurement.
{"material": "BeCu on α-Ga₂O₃(0001)", "family": "contacts to zinc oxide and gallium oxide", "design": {"semiconductor": "alpha-Ga2O3", "face": "(0001)", "contact": "BeCu"}, "name": "BeCu on α-Ga₂O₃(0001)", "semiconductor": "alpha-Ga2O3", "semiconductor_face": "(0001)", "contact": "BeCu", "contact_structure": "relaxed from COD 9008807", "contact_space_group": "Pm-3m", "spin": "none, so any magnetic order is left out", "terminating_element": null, "segregated_element": null, "method": "Periodic cells of alternating semiconductor and contact, each with two interfaces and its own orientation of the contact, which takes the strain. The learned potential PET-MAD chose each cell's endings and arrangement. Our DFT code then relaxed all but the semiconductor's middle in r²SCAN (PAW, 480 eV). A barrier joins r²SCAN's Fermi level to the bulk's HSE06 band edges through the electrostatic potential in that middle, with spin–orbit coupling in the valence edge. It and the interface energy are means of the cell's two interfaces. The interface energy is against the bulk semiconductor and the strained contact, whose strain energy is the learned potential's, at the chemical potentials given, which are in the middle of any range that is left free, and against the pure element for any added atoms. That with no reservoir has each cell at the potentials that favour it least, of those that the two crystals allow. A relaxation has settled once its forces are under 0.12 eV/Å and the next step promises under 0.03 eV, or once they are under 0.35 eV/Å and two steps have gained under 0.03 eV.", "check_against_measurements": {"summary": "This method failed its comparison with measurements on such contacts. Against published electron barriers of 28 contacts on ZnO and β-Ga₂O₃, it was 0.57 eV off (root mean square), and 0.28 eV too low on average. The difference between two contacts was 0.75 eV off, which is worse than the 0.25 eV of predicting none, as it makes barriers vary with the metal far more than measured ones do. Compounds and interface energies are unchecked. That comparison came before the search was made to favour stoichiometric faces, and a rerun of most of its cases was still worse than predicting none. The calculated gaps of ZnO and β-Ga₂O₃ are only 2.50 and 4.19 eV, against a measured 3.35 (as quoted in Allen's thesis, University of Canterbury, 2008) and 4.88 (as quoted by Mock et al., Physical Review B 96, 245205, 2017), so hole barriers are probably too low. So these values are this method's, and aren't known to be a real contact's.", "properties": {}}, "notes": ["every interface is clean and at 0 K; the search lets the outer 3 to 4 Å of each crystal mix, which for a reactive metal can take up most or all of the contact, as that may be only 11 Å thick", "the search is short and can miss the lowest arrangement, and the barriers have no image lowering or band bending", "the k-mesh is shifted to leave out the zone's centre, so states at a band's very edge aren't sampled; a negative barrier means that the Fermi level lies in the band, and its size is rough", "VASP supplied the band edges' small steps from the k-mesh to the true extrema, and the spin–orbit shift", "in choosing the cells, any more or less O than a stoichiometric face has was priced at whichever end of the semiconductor's range of chemical potentials favours it least"], "caution": "Some of these results are doubtful; see the notes after them.", "electron_barrier_eV": -0.08, "hole_barrier_eV": 4.71, "hse06_band_gap_eV": 4.62, "interface_energy_J_per_m2": -2.99, "interface_energy_with_no_reservoir_J_per_m2": -0.39, "values_are": "means over the cells", "cells_without_a_result": 0, "barrier_standard_error_eV": 0.27, "barrier_standard_error_is": "from the 0.27 eV by which such a contact's cells usually scatter", "chemical_potentials_against_the_elements_eV": {"Ga": -2.59, "O": -1.72, "Be": -0.11, "Cu": -0.11}, "cells": [{"contact_face": "(100)", "contact_strains_percent": [-3.1, -6.8], "area_angstrom2": 64.5, "formula": "Be50Cu40Ga59O100", "electron_barrier_eV": -0.08, "hole_barrier_eV": 4.71, "interface_energy_J_per_m2": -2.99, "rough_electron_barriers_at_the_semiconductors_upper_and_lower_faces_from_the_field_in_its_middle_eV": [-0.02, -0.15], "k_mesh": [6, 2, 1], "largest_force_eV_per_angstrom": 0.064, "relaxation_settled": true, "thickest_mixed_layer_angstrom": 1.5, "contact_atoms": 90, "contact_atoms_over_3.6_angstrom_from_the_semiconductors": 49, "structure_from_the_learned_potential": {"lattice_angstrom": [[4.984, 0.0, 0.0], [-2.492, 12.95, 0.0], [-2.537, 1.913, 37.422]], "species": ["Be", "Be", "Be", "Be", "Be", "Be", "Be", "Be", "Be", "Be", "Cu", "Cu", "Cu", "Cu", "Cu", "Cu", "Cu", "Cu", "Cu", "Cu", "Be", "Be", "Be", "Be", "Be", "Be", "Be", "O", "Be", "O", "O", "O", "O", "O", "O", "O", "O", "Be", "Be", "Ga", "Ga", "Ga", "Ga", "Ga", "O", "O", "O", "O", "O", "O", "O", "O", "O", "Ga", "Ga", "Ga", "Ga", "Ga", "Ga", "O", "O", "O", "O", "O", "O", "O", "O", "O", "Ga", "Ga", "Ga", "Ga", "Ga", "Ga", "O", "O", "O", "O", "O", "O", "O", "O", "O", "Ga", "Ga", "Ga", "Ga", "Ga", "Ga", "O", "O", "O", "O", "O", "O", "O", "O", "O", "Ga", "Ga", "Ga", "Ga", "Ga", "Ga", "O", "O", "O", "O", "O", "O", "O", "O", "O", "Ga", "Ga", "Ga", "Ga", "Ga", "Ga", "O", "O", "O", "O", "O", "O", "O", "O", "O", "Ga", "Ga", "Ga", "Ga", "Ga", "Ga", "O", "O", "O", "O", "O", "O", "O", "O", "O", "Ga", "Ga", "Ga", "Ga", "Ga", "Ga", "O", "O", "O", "O", "O", "O", "O", "O", "O", "Ga", "Ga", "Ga", "Ga", "Ga", "Ga", "O", "O", "O", "O", "O", "O", "O", "O", "O", "Ga", "Ga", "Ga", "Ga", "Ga", "Ga", "O", "O", "O", "O", "O", "O", "Be", "O", "O", "O", "Be", "Be", "Be", "Be", "Be", "Be", "O", "Be", "Be", "Be", "Cu", "Cu", "Cu", "Cu", "Cu", "Cu", "Cu", "Cu", "Cu", "Cu", "Be", "Be", "Be", "Be", "Be", "Be", "Be", "Be", "Be", "Be", "Cu", "Cu", "Cu", "Cu", "Cu", "Cu", "Cu", "Cu", "Cu", "Cu", "Be", "Be", "Be", "Be", "Be", "Be", "Be", "Be", "Be", "Be", "Cu", "Cu", "Cu", "Cu", "Cu", "Cu", "Cu", "Cu", "Cu", "Cu"], "cartesian_positions_angstrom": [[0.913, 2.715, -15.794], [-1.57, 10.376, -15.662], [0.91, 0.248, -15.757], [0.942, 10.373, -15.655], [3.421, 0.27, -15.748], [3.417, 2.735, -15.759], [3.452, 7.891, -15.678], [0.93, 5.397, -15.702], [0.939, 7.903, -15.675], [3.447, 5.37, -15.671], [-0.306, 11.815, -14.393], [2.214, 6.636, -14.264], [2.166, 11.829, -14.339], [2.144, 4.032, -14.339], [-0.283, 6.618, -14.212], [-0.309, 4.012, -14.292], [2.129, 1.5, -14.258], [-0.324, 9.166, -14.153], [4.652, 1.502, -14.209], [2.18, 9.143, -14.118], [3.295, 0.053, -12.887], [3.325, 2.751, -12.841], [0.924, 10.511, -12.792], [-1.489, 11.086, -12.75], [0.851, 2.844, -12.202], [1.472, 7.893, -12.118], [-1.093, 6.92, -11.586], [0.487, 6.83, -11.573], [0.138, 0.081, -11.386], [3.521, 0.085, -11.353], [3.218, 2.946, -11.345], [-1.593, 11.569, -11.278], [2.978, 5.662, -11.304], [0.879, 10.251, -11.272], [0.506, 4.09, -11.24], [2.807, 8.153, -11.201], [0.838, 1.519, -11.229], [1.331, 5.482, -10.993], [3.812, 4.412, -10.868], [2.489, 9.998, -10.32], [2.582, 1.43, -10.322], [0.035, 11.438, -9.945], [0.124, 2.831, -9.637], [2.496, 7.203, -9.458], [1.505, 5.664, -9.193], [4.065, 4.332, -9.178], [-0.978, 10.031, -9.111], [1.779, 0.057, -9.094], [1.732, 11.382, -9.008], [4.074, 1.404, -9.0], [1.684, 8.791, -8.923], [1.812, 2.685, -8.943], [-0.757, 7.128, -8.94], [-2.442, 12.897, -8.132], [-0.054, 8.659, -8.087], [2.482, 4.302, -8.102], [-0.02, 5.778, -7.754], [2.438, 10.077, -7.492], [2.521, 1.418, -7.48], [0.918, 4.314, -6.885], [3.24, 5.619, -6.824], [0.774, 7.293, -6.8], [-1.722, 11.628, -6.775], [0.762, 1.297, -6.773], [0.991, 12.923, -6.756], [0.71, 9.953, -6.738], [-1.545, 8.649, -6.73], [3.263, 3.001, -6.738], [2.473, 7.169, -5.904], [-0.01, 11.511, -5.873], [0.022, 2.898, -5.906], [2.521, 4.318, -5.294], [-0.009, 8.621, -5.277], [4.974, 0.01, -5.283], [-0.734, 4.196, -4.52], [1.731, 5.867, -4.53], [-0.986, 7.173, -4.524], [1.732, 8.499, -4.509], [-0.766, 10.202, -4.502], [1.517, 11.506, -4.514], [-0.756, 12.831, -4.521], [4.224, 1.579, -4.513], [1.521, 2.878, -4.54], [0.0, 5.755, -3.657], [2.492, 10.072, -3.657], [2.492, 1.439, -3.657], [2.492, 7.194, -3.064], [0.0, 11.511, -3.064], [0.0, 2.878, -3.064], [3.249, 8.761, -2.24], [0.757, 7.066, -2.24], [3.471, 5.755, -2.24], [3.249, 0.128, -2.24], [-1.736, 11.382, -2.24], [0.979, 10.072, -2.24], [0.757, 4.445, -2.24], [3.249, 2.75, -2.24], [0.979, 1.439, -2.24], [0.0, 8.633, -1.417], [0.0, 0.0, -1.417], [2.492, 4.316, -1.417], [0.0, 5.755, -0.823], [2.492, 10.072, -0.823], [2.492, 1.439, -0.823], [1.736, 5.627, 0.0], [-0.757, 7.322, 0.0], [1.513, 8.633, 0.0], [-0.757, 9.944, 0.0], [1.736, 11.639, 0.0], [-0.979, 12.95, 0.0], [4.228, 1.311, 0.0], [1.736, 3.006, 0.0], [4.005, 4.316, 0.0], [2.492, 7.194, 0.823], [0.0, 11.511, 0.823], [0.0, 2.878, 0.823], [0.0, 8.633, 1.417], [2.492, 12.95, 1.417], [2.492, 4.316, 1.417], [0.757, 10.2, 2.24], [3.249, 8.505, 2.24], [0.979, 7.194, 2.24], [0.757, 1.567, 2.24], [0.757, 12.821, 2.24], [-1.513, 11.511, 2.24], [3.249, 5.884, 2.24], [0.757, 4.188, 2.24], [3.471, 2.878, 2.24], [2.492, 10.072, 3.064], [2.492, 1.439, 3.064], [0.0, 5.755, 3.064], [2.492, 7.194, 3.657], [0.0, 11.511, 3.657], [0.0, 2.878, 3.657], [-0.761, 7.062, 4.51], [1.747, 8.764, 4.502], [-0.973, 10.086, 4.518], [1.73, 11.387, 4.525], [1.738, 0.121, 4.536], [4.006, 1.443, 4.525], [1.724, 2.739, 4.521], [-0.752, 4.437, 4.518], [1.518, 5.76, 4.513], [0.008, 8.632, 5.265], [2.485, 12.953, 5.304], [2.492, 4.312, 5.292], [2.505, 10.077, 5.888], [2.48, 1.433, 5.906], [0.002, 5.758, 5.888], [0.774, 7.325, 6.738], [-1.506, 8.641, 6.747], [0.784, 9.942, 6.752], [0.984, 4.324, 6.753], [3.225, 2.985, 6.77], [3.265, 5.615, 6.769], [3.456, 0.009, 6.808], [-1.742, 11.649, 6.794], [0.739, 1.312, 6.808], [0.006, 11.493, 7.513], [2.511, 7.184, 7.518], [-0.018, 2.911, 7.509], [0.029, 8.616, 8.077], [0.003, 0.023, 8.163], [2.458, 4.309, 8.147], [-0.701, 10.212, 8.97], [-0.775, 4.136, 8.964], [-0.942, 7.227, 9.0], [1.751, 8.53, 9.012], [1.67, 5.879, 9.0], [1.493, 2.838, 9.025], [1.559, 11.502, 9.049], [4.156, 1.486, 9.154], [-0.77, 12.859, 9.152], [2.564, 10.066, 9.764], [-0.042, 5.707, 9.866], [2.43, 1.489, 9.979], [2.531, 7.205, 10.324], [-0.068, 2.839, 10.323], [0.056, 11.501, 10.346], [3.439, 5.715, 11.054], [0.826, 4.261, 11.186], [-1.576, 8.84, 11.216], [0.815, 7.28, 11.263], [-1.674, 11.39, 11.284], [0.835, 9.961, 11.302], [-0.003, 8.619, 11.24], [3.223, 2.877, 11.377], [0.835, 1.332, 11.373], [0.989, 12.803, 11.449], [-2.391, 12.821, 11.457], [2.478, 4.587, 11.548], [-1.709, 10.106, 12.317], [0.617, 4.45, 12.738], [1.082, 6.917, 12.763], [3.365, 2.336, 12.861], [1.743, 5.506, 12.89], [0.909, 10.032, 12.875], [0.899, 1.821, 12.905], [0.763, 12.64, 12.974], [-0.308, 8.509, 14.229], [2.165, 8.628, 14.292], [2.143, 11.161, 14.306], [-0.394, 11.103, 14.33], [-0.358, 3.337, 14.408], [4.594, 0.805, 14.453], [2.099, 3.292, 14.504], [2.109, 0.805, 14.5], [-0.346, 5.922, 14.663], [2.211, 5.954, 14.731], [0.884, 9.839, 15.834], [0.901, 7.418, 15.849], [-1.584, 9.822, 15.85], [3.413, 7.435, 15.866], [-1.624, 12.39, 15.842], [0.881, 12.355, 15.83], [3.409, 4.484, 15.993], [3.392, 2.111, 15.986], [0.867, 4.518, 16.026], [0.844, 2.093, 16.006], [2.148, 5.999, 17.224], [2.142, 8.603, 17.371], [2.132, 11.135, 17.322], [4.61, 0.702, 17.314], [-0.364, 3.31, 17.513], [-0.349, 6.002, 17.296], [-0.339, 8.588, 17.379], [-0.357, 11.135, 17.312], [2.13, 0.716, 17.279], [2.13, 3.304, 17.499], [0.9, 4.772, 18.76], [0.91, 7.228, 18.762], [0.89, 9.881, 18.799], [0.876, 12.427, 18.84], [3.37, 1.906, 18.86], [3.368, 4.768, 18.769], [3.378, 7.235, 18.762], [-1.591, 9.878, 18.79], [-1.598, 12.427, 18.829], [0.882, 1.903, 18.846], [2.136, 5.995, 20.285], [2.144, 8.55, 20.194], [2.143, 11.098, 20.264], [4.623, 0.714, 20.394], [-0.362, 3.38, 20.166], [-0.355, 5.996, 20.265], [-0.344, 8.546, 20.213], [-0.354, 11.094, 20.284], [2.123, 0.721, 20.391], [2.12, 3.38, 20.154]]}, "structure_relaxed_in_r2scan": {"lattice_angstrom": [[4.984, 0.0, 0.0], [-2.492, 12.95, 0.0], [-2.525, 1.932, 37.307]], "species": ["Be", "Be", "Be", "Be", "Be", "Be", "Be", "Be", "Be", "Be", "Cu", "Cu", "Cu", "Cu", "Cu", "Cu", "Cu", "Cu", "Cu", "Cu", "Be", "Be", "Be", "Be", "Be", "Be", "Be", "O", "Be", "O", "O", "O", "O", "O", "O", "O", "O", "Be", "Be", "Ga", "Ga", "Ga", "Ga", "Ga", "O", "O", "O", "O", "O", "O", "O", "O", "O", "Ga", "Ga", "Ga", "Ga", "Ga", "Ga", "O", "O", "O", "O", "O", "O", "O", "O", "O", "Ga", "Ga", "Ga", "Ga", "Ga", "Ga", "O", "O", "O", "O", "O", "O", "O", "O", "O", "Ga", "Ga", "Ga", "Ga", "Ga", "Ga", "O", "O", "O", "O", "O", "O", "O", "O", "O", "Ga", "Ga", "Ga", "Ga", "Ga", "Ga", "O", "O", "O", "O", "O", "O", "O", "O", "O", "Ga", "Ga", "Ga", "Ga", "Ga", "Ga", "O", "O", "O", "O", "O", "O", "O", "O", "O", "Ga", "Ga", "Ga", "Ga", "Ga", "Ga", "O", "O", "O", "O", "O", "O", "O", "O", "O", "Ga", "Ga", "Ga", "Ga", "Ga", "Ga", "O", "O", "O", "O", "O", "O", "O", "O", "O", "Ga", "Ga", "Ga", "Ga", "Ga", "Ga", "O", "O", "O", "O", "O", "O", "O", "O", "O", "Ga", "Ga", "Ga", "Ga", "Ga", "Ga", "O", "O", "O", "O", "O", "O", "Be", "O", "O", "O", "Be", "Be", "Be", "Be", "Be", "Be", "O", "Be", "Be", "Be", "Cu", "Cu", "Cu", "Cu", "Cu", "Cu", "Cu", "Cu", "Cu", "Cu", "Be", "Be", "Be", "Be", "Be", "Be", "Be", "Be", "Be", "Be", "Cu", "Cu", "Cu", "Cu", "Cu", "Cu", "Cu", "Cu", "Cu", "Cu", "Be", "Be", "Be", "Be", "Be", "Be", "Be", "Be", "Be", "Be", "Cu", "Cu", "Cu", "Cu", "Cu", "Cu", "Cu", "Cu", "Cu", "Cu"], "cartesian_positions_angstrom": [[0.91, 2.681, -15.736], [-1.585, 10.388, -15.616], [0.9, 0.24, -15.701], [0.949, 10.381, -15.626], [3.418, 0.256, -15.7], [3.409, 2.703, -15.726], [3.45, 7.903, -15.643], [0.933, 5.368, -15.646], [0.935, 7.9, -15.652], [3.438, 5.33, -15.633], [-0.305, 11.801, -14.368], [2.231, 6.623, -14.234], [2.17, 11.844, -14.28], [2.14, 4.014, -14.266], [-0.289, 6.603, -14.206], [-0.32, 3.988, -14.25], [2.124, 1.48, -14.203], [-0.323, 9.157, -14.114], [4.637, 1.47, -14.139], [2.184, 9.138, -14.077], [3.283, 0.024, -12.858], [3.332, 2.777, -12.796], [0.922, 10.506, -12.775], [-1.492, 11.058, -12.745], [0.777, 2.881, -12.281], [1.464, 7.945, -12.165], [-1.102, 6.958, -11.683], [0.49, 6.859, -11.57], [0.12, 0.082, -11.46], [3.489, 0.065, -11.283], [3.299, 2.954, -11.247], [-1.585, 11.573, -11.244], [2.968, 5.708, -11.22], [0.881, 10.261, -11.226], [0.518, 4.13, -11.235], [2.805, 8.177, -11.194], [0.819, 1.548, -11.217], [1.319, 5.511, -11.148], [3.829, 4.453, -10.82], [2.499, 9.998, -10.327], [2.563, 1.452, -10.327], [0.042, 11.472, -9.977], [0.108, 2.814, -9.712], [2.505, 7.172, -9.528], [1.506, 5.682, -9.063], [4.086, 4.34, -9.128], [-0.983, 10.057, -9.066], [1.781, 0.081, -9.042], [1.725, 11.383, -8.958], [4.059, 1.419, -8.954], [1.703, 8.768, -8.897], [1.778, 2.696, -8.917], [-0.778, 7.136, -8.882], [-2.444, 12.904, -8.148], [-0.041, 8.668, -8.108], [2.478, 4.302, -8.104], [-0.01, 5.774, -7.761], [2.452, 10.082, -7.524], [2.517, 1.411, -7.509], [0.936, 4.321, -6.807], [3.257, 5.606, -6.768], [0.759, 7.302, -6.739], [-1.728, 11.634, -6.739], [0.767, 1.292, -6.732], [0.987, 12.935, -6.714], [0.726, 9.951, -6.712], [-1.536, 8.667, -6.693], [3.252, 2.99, -6.709], [2.482, 7.175, -5.918], [-0.007, 11.509, -5.884], [0.016, 2.893, -5.911], [2.51, 4.322, -5.31], [-0.003, 8.616, -5.3], [4.978, 0.008, -5.302], [-0.747, 4.188, -4.485], [1.738, 5.872, -4.493], [-0.988, 7.183, -4.488], [1.729, 8.5, -4.475], [-0.755, 10.202, -4.474], [1.517, 11.512, -4.483], [-0.76, 12.823, -4.485], [4.231, 1.572, -4.48], [1.516, 2.883, -4.501], [0.0, 5.755, -3.657], [2.492, 10.072, -3.657], [2.492, 1.439, -3.657], [2.492, 7.194, -3.064], [0.0, 11.511, -3.064], [0.0, 2.878, -3.064], [3.249, 8.761, -2.24], [0.757, 7.066, -2.24], [3.471, 5.755, -2.24], [3.249, 0.128, -2.24], [-1.736, 11.382, -2.24], [0.979, 10.072, -2.24], [0.757, 4.445, -2.24], [3.249, 2.75, -2.24], [0.979, 1.439, -2.24], [0.0, 8.633, -1.417], [0.0, 0.0, -1.417], [2.492, 4.316, -1.417], [0.0, 5.755, -0.823], [2.492, 10.072, -0.823], [2.492, 1.439, -0.823], [1.736, 5.627, 0.0], [-0.757, 7.322, 0.0], [1.513, 8.633, 0.0], [-0.757, 9.944, 0.0], [1.736, 11.639, 0.0], [-0.979, 12.95, 0.0], [4.228, 1.311, 0.0], [1.736, 3.006, 0.0], [4.005, 4.316, 0.0], [2.492, 7.194, 0.823], [0.0, 11.511, 0.823], [0.0, 2.878, 0.823], [0.0, 8.633, 1.417], [2.492, 12.95, 1.417], [2.492, 4.316, 1.417], [0.757, 10.2, 2.24], [3.249, 8.505, 2.24], [0.979, 7.194, 2.24], [0.757, 1.567, 2.24], [0.757, 12.821, 2.24], [-1.513, 11.511, 2.24], [3.249, 5.884, 2.24], [0.757, 4.188, 2.24], [3.471, 2.878, 2.24], [2.492, 10.072, 3.064], [2.492, 1.439, 3.064], [0.0, 5.755, 3.064], [2.492, 7.194, 3.657], [0.0, 11.511, 3.657], [0.0, 2.878, 3.657], [-0.756, 7.061, 4.476], [1.738, 8.766, 4.472], [-0.978, 10.077, 4.483], [1.737, 11.386, 4.491], [1.733, 0.127, 4.497], [4.005, 1.436, 4.491], [1.732, 2.742, 4.491], [-0.757, 4.44, 4.488], [1.514, 5.75, 4.486], [0.003, 8.628, 5.288], [2.486, 12.952, 5.323], [2.494, 4.309, 5.323], [2.502, 10.076, 5.903], [2.482, 1.433, 5.919], [0.004, 5.746, 5.908], [0.769, 7.327, 6.704], [-1.506, 8.629, 6.703], [0.766, 9.946, 6.716], [0.98, 4.3, 6.734], [3.236, 2.989, 6.739], [3.252, 5.613, 6.73], [3.463, -0.002, 6.756], [-1.731, 11.652, 6.749], [0.741, 1.302, 6.766], [0.01, 11.503, 7.544], [2.502, 7.18, 7.532], [-0.019, 2.883, 7.561], [0.015, 8.627, 8.106], [0.017, 0.011, 8.182], [2.457, 4.295, 8.188], [-0.744, 10.215, 8.933], [-0.77, 4.143, 8.955], [-0.961, 7.207, 8.939], [1.76, 8.532, 8.947], [1.665, 5.881, 8.952], [1.509, 2.816, 9.01], [1.546, 11.496, 8.994], [4.18, 1.508, 9.058], [-0.747, 12.846, 9.094], [2.52, 10.074, 9.834], [-0.038, 5.721, 9.886], [2.469, 1.458, 10.027], [2.526, 7.254, 10.32], [-0.043, 2.812, 10.35], [0.029, 11.482, 10.346], [3.408, 5.746, 11.017], [0.814, 4.294, 11.166], [-1.596, 8.833, 11.174], [0.776, 7.264, 11.179], [-1.676, 11.374, 11.292], [0.872, 9.954, 11.191], [-0.022, 8.622, 11.371], [3.28, 2.724, 11.327], [0.861, 1.313, 11.341], [0.969, 12.807, 11.387], [-2.395, 12.815, 11.54], [2.377, 4.785, 11.612], [-1.661, 10.062, 12.404], [0.578, 4.472, 12.753], [0.977, 6.972, 12.736], [3.374, 2.285, 12.858], [1.685, 5.584, 12.851], [0.913, 10.012, 12.817], [0.907, 1.813, 12.906], [0.759, 12.648, 12.95], [-0.287, 8.524, 14.075], [2.184, 8.668, 14.256], [2.128, 11.175, 14.27], [-0.38, 11.119, 14.307], [-0.355, 3.353, 14.366], [4.604, 0.781, 14.398], [2.104, 3.282, 14.462], [2.107, 0.784, 14.501], [-0.34, 5.935, 14.646], [2.23, 6.0, 14.696], [0.882, 9.826, 15.842], [0.9, 7.456, 15.828], [-1.567, 9.824, 15.823], [3.446, 7.484, 15.814], [-1.637, 12.364, 15.822], [0.898, 12.359, 15.825], [3.406, 4.492, 15.952], [3.416, 2.112, 15.935], [0.885, 4.532, 15.988], [0.829, 2.104, 15.952], [2.157, 6.016, 17.172], [2.157, 8.6, 17.364], [2.136, 11.124, 17.302], [4.615, 0.709, 17.259], [-0.359, 3.324, 17.475], [-0.345, 6.012, 17.225], [-0.336, 8.587, 17.395], [-0.349, 11.138, 17.282], [2.127, 0.731, 17.204], [2.134, 3.309, 17.432], [0.912, 4.78, 18.707], [0.922, 7.206, 18.734], [0.899, 9.891, 18.778], [0.878, 12.446, 18.783], [3.365, 1.918, 18.796], [3.371, 4.77, 18.721], [3.379, 7.216, 18.742], [-1.586, 9.9, 18.774], [-1.589, 12.44, 18.777], [0.891, 1.918, 18.784], [2.144, 5.976, 20.26], [2.149, 8.551, 20.165], [2.145, 11.126, 20.221], [4.624, 0.738, 20.338], [-0.358, 3.373, 20.109], [-0.35, 5.978, 20.23], [-0.334, 8.547, 20.177], [-0.344, 11.117, 20.233], [2.127, 0.747, 20.351], [2.126, 3.376, 20.093]]}}], "notes_on_the_results": {"notes": ["in cell 1 one or more of the contact's atoms have at least four O neighbours, as in their oxide, which the mixed layer's thickness can miss; the barrier is that of this reacted interface", "in cell 1 the two interfaces together hold much more O than the semiconductor's formula gives, as the search could add and remove atoms; a real contact with less O to draw on could have another barrier", "at electron barriers under 0.27 eV the Fermi level is inside r²SCAN's own conduction band, whose electrons may hold the barrier up", "a negative interface energy may mean that the two crystals gain by reacting, or may come from where a free chemical potential was put in its range. The barrier is that of the arrangements found, and another search could give a different one", "the search could add or remove atoms at the chemical potentials given, as if from a reservoir, and the interface energy includes what that gained; had the two crystals been their only source, with pure elements left over, the same cells would give −0.39 J/m², or less if those elements reacted in turn"]}, "run_times": ["structure search with the learned potential PET-MAD (249 atoms): 1,112 s on 16 vCPUs (Intel Xeon).", "r²SCAN relaxation in our DFT code (249 atoms): 1,451 s on 16 vCPUs (Intel Xeon).", "r²SCAN single point in our DFT code (249 atoms): 2,262 s on 16 vCPUs (Intel Xeon)."]}